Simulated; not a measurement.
{"formula": "Cs2NiU3O12", "space_group": "R-3m", "property": "Bader charges", "method": {"name": "r²SCAN+U (U = 2.4 eV on Ni and 1 eV on uranium), with Bader's analysis of the density", "program": "our DFT code", "known_error": "In our tests on over 100 crystals, our DFT code's and VASP's mean charges of an element differed by 0.01 e in the median, and by about 0.3 e at most, in perchlorates, where our DFT code's match a calculation with all the electrons."}, "notes": ["Sites are numbered by element in the order of the structure's list, and are given only where an element's atoms differ by 0.05 e or more.", "A Bader charge is not an oxidation state: in a salt it's usually smaller, and in an alloy it also counts how the atoms share the space.", "Our own script averages the atoms' charges, and gives any maximum of the density on a bond between two like atoms of a non-metal or metalloid to those atoms.", "The values leave out spin–orbit coupling.", "The remaining notes are on the crystal's structure and ground state.", "In our tests on UO₂, CeO₂ and CeF₃, the gap in r²SCAN+U was about 1 to 3 eV too narrow (against the measured gaps in Chen and Kaltsoyannis, J. Phys. Chem. C 126, 11426, 2022; Lukens et al., Chemical Science, 2023; and Itoh et al., Journal of Luminescence, 2009).", "With spin–orbit coupling a gap in r²SCAN+U is usually too narrow, so it needn't be nearer the real one than the gap without."], "values": {"mean_charges_e": {"Cs": 0.91, "Ni": 1.64, "U": 3.04, "O": -1.05}, "charges_of_unlike_sites_e": {"O1": -0.97, "O2": -1.13}, "mean_basin_volumes_Å3": {"Cs": 38.0, "Ni": 6.6, "U": 14.2, "O": 15.2}}, "structure": {"cell": {"a": 7.832, "c": 17.339}, "sites": [["Cs", "6c", 0, 0, 0.3718], ["Ni", "3a", 0, 0, 0], ["U", "9d", 0.5, 0, 0.5], ["O", "18h", 0.1131, 0.8869, 0.9395], ["O", "18h", 0.1273, 0.8727, 0.1996]], "relaxed_in": "r²SCAN+U (U = 2.4 eV on Ni and 1 eV on uranium)", "starting_structure": "a calculated one from the Alexandria database"}, "ground_state": {"method": "r²SCAN+U", "program": "our DFT code", "energy_above_hull_meV_per_atom": 67, "magnetic_order": "none"}, "run_times": {"this_property": ["Our DFT code, r²SCAN+U single point with Bader charges (18 atoms, 5×5×5 k-mesh): 61 s on 4 vCPUs (Intel Xeon)."]}}